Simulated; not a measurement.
{"formula": "InP", "crystal": "InP", "space_group": "F-43m", "property": "how much a point defect lowers the lattice thermal conductivity", "of": {"defect": "Mg between the atoms", "charge": 2, "unpaired_electrons": 0, "masses_amu": {"Mg": 24.3}, "1e20_per_cm3_as_percent_of_the_atoms": 0.26}, "series": ["Defects between the atoms in InP, at a charge of +2, as scatterers of heat", "Mg between the atoms in InP, at each charge, as a scatterer of heat", "Mg between the atoms in different crystals, at a charge of +2, as a scatterer of heat"], "method": {"programs": "VASP 6.6.1 for the forces, phono3py 4.13 for three-phonon scattering and the Boltzmann equation, FourPhonon 1.3 for four-phonon scattering, and our own scripts for the sum over the three lowest branches, isotope scattering (by Tamura's formula), relaxations, force constants and T-matrix", "steps": ["The defect's spin and starting structure were taken from a separate search of ours in VASP, among several structures.", "It was relaxed in r²SCAN in supercells of 64 and 216 sites, and from r²SCAN's structure in HSE06 and in PBEsol in 64, each at that method's own lattice constants, in a uniform background charge. Since one k-point can distort a defect in the small supercell, r²SCAN relaxed it there with 4 symmetric ones, and the force that one alone then leaves was taken out of the other two methods' relaxations. Its distances and stretching constants are given for the large supercell in r²SCAN, and for the small one in the other two.", "In each of those, force constants were calculated for the guest and its first neighbours, and for any far-moved or spin-bearing atoms and their neighbours, by moves of ±0.02 Å, with symmetry used for equivalent atoms. HSE06 and PBEsol take the change from the small supercell to the large one from r²SCAN. Further out, to about 12 Å, the change in the force constants comes from the defect's strain and the pure crystal's third-order constants.", "Each phonon's rate of scattering is the T-matrix's, which holds to all orders for one defect in an endless crystal (after Mingo and others, 2010). It's averaged over the defect's orientations, multiplied by the concentration, and added to the phonon's other rates. A rate that is given for a frequency is a weighted mean over the phonons within about 12% of it, each scaled to it as the fourth power (or within about 20% and as the square, for the pure crystal's). So near a sharp resonance it can be far from the rate at that very frequency. Mass and bonds interfere, so their separate parts don't add up to the whole. A resonance here is a frequency at which one scattering channel's phase shift rises through an odd multiple of π/2, where that channel scatters as strongly as it can. It may be sharp or very broad, and is counted only if the shift goes on by at least 0.1π before it falls back. The shifts are found with the crystal's spectrum smoothed over about 0.2% of its highest frequency, so a resonance that needs a sharper feature of that spectrum, such as a flat band's edge, isn't counted. In 200 tests on coarser grids of frequencies and wavevectors, 96% gave the same result within 3%. In the others the lowest resonance moved by up to 60%, or was found on only one grid.", "The pure crystal was relaxed in each method, at 0 K and with no thermal expansion. HSE06's was relaxed in r²SCAN with the hybrid's change in the forces and stress added, as found in a supercell of 64 atoms.", "Its harmonic force constants come from moving each atom by ±0.02 Å, in r²SCAN in a supercell of 216 atoms. HSE06's and PBEsol's are those, plus the method's own difference from r²SCAN in 64 atoms. Each supercell has one k-point, away from Γ, and a cutoff of 420 eV. The host's In has its d shell in the PAW core. The dipoles' long-range part has VASP's Born charges in PBEsol, and the electronic permittivity in r²SCAN from our DFT code. It's multiplied by 1.01 in HSE06 and 0.87 in PBEsol, as fitted to their distant force constants.", "Its third- and fourth-order constants were fitted to the forces in small, randomly shaken supercells, in r²SCAN and in PBEsol. HSE06 has no fit of its own. It takes r²SCAN's, with the third order multiplied by 1.04, the ratio of the two methods' cubic forces in one shaken supercell.", "The conductivity is the lattice's alone, with three-phonon, four-phonon and natural isotope scattering, and is a mean over directions unless one is named. Relaxation times were summed over a mesh of 29,791 wavevectors, except in the three lowest branches, which our own script summed over 6,000 distinct ones that crowd towards Γ. There the three- and four-phonon rates are interpolated, with the three-phonon ones near Γ calculated on meshes two and four times as fine. For longer waves than were calculated, both are taken to fall as the square of the frequency. What the full solution of the Boltzmann equation adds to the relaxation times' result was taken from a mesh of 9,261 wavevectors, and the tunnelling between branches was added."], "known_error": "This method missed our pass mark against measurements at 300 K. For 11 impurities that give few free carriers, r²SCAN's added thermal resistivity is typically off by a factor of 1.6, either way, where the mark was 1.5. The worst three are off by 2.5 to 3, and the conductivity itself typically by 22%. Of 21 pairs of their samples that differ clearly, 15 are in the right order. A twelfth impurity gave no result. No interstitial is in that check. It's much worse for dopants that give free carriers. For five in Si, 3C-SiC and GaN, the measured added resistivity is typically four times r²SCAN's, and can be far more, probably because the carriers' own scattering is left out. So these values aren't those of a crystal with that many free carriers. The change in the force constants is cut off beyond the nearest atoms, in every method alike. Against r²SCAN's own forces for a frozen sound wave, on ten dopants, that put the bonds' part of the scattering off by about 10% in the middle of the acoustic band, and by a typical factor of 1.5 (2.7 at worst) at the lowest frequencies tested, either way. Against published calculations of 12 defects, r²SCAN's added resistivity is within 40% for nine. For three shallow dopants it's about two to four times smaller than theirs, which we haven't explained."}, "results": {"r²SCAN": {"mean_conductivity_at_300_K_without_free_carriers_W_per_m_K": {"pure": 63.4, "1e17 per cm³": 63.3, "1e18 per cm³": 62.2, "1e19 per cm³": 54.0, "1e20 per cm³": 30.8, "1e21 per cm³": 14.7}, "defects_per_cm3_that_lower_it_by": {"a tenth": 6.1e+18, "half": 9.1e+19}, "with_1e20_defects_per_cm3": {"fall_at_300_K_percent": 52, "added_thermal_resistivity_at_300_K_m_K_per_kW": 17, "conductivity_at_300_K_with_part_of_the_scattering_W_per_m_K": {"the change of the bonds alone, as if the guest had no mass": 32.0}, "other_conductivities_W_per_m_K": {"at 200 K": {"pure": 114, "with_defects": 44.3}, "at 400 K": {"pure": 41.8, "with_defects": 23.8}, "at 600 K": {"pure": 23.1, "with_defects": 16.0}, "with boundaries that limit free paths to 20 nm, at 300 K": {"pure": 5.05, "with_defects": 3.52}, "with boundaries that limit free paths to 100 nm, at 300 K": {"pure": 14.2, "with_defects": 7.77}, "with boundaries that limit free paths to 1000 nm, at 300 K": {"pure": 36.9, "with_defects": 17.3}}, "below_which_half_of_the_heat_is_carried_by_relaxation_times_at_300_K": {"frequency_THz": {"pure": 1.5}, "free_path_nm": {"pure": 620}}, "mean_scattering_rates_of_phonons_at_300_K_per_ns": {"0.5 THz": {"by_the_defects": 0.017, "by_their_bonds_alone": 0.014, "in_the_pure_crystal": 1.2}, "1 THz": {"by_the_defects": 0.61, "by_their_bonds_alone": 0.52, "in_the_pure_crystal": 5.0}, "1.5 THz": {"by_the_defects": 12, "by_their_bonds_alone": 11, "in_the_pure_crystal": 5.9}, "2 THz": {"by_the_defects": 59, "by_their_bonds_alone": 58, "in_the_pure_crystal": 20}}}, "lowest_resonance": {"frequency_THz": 2.9}, "the_guest's_neighbours": [{"to": "4 P", "distance_Å": 2.55, "stretching_constant_eV_per_Å2": 3.1}, {"to": "6 In", "distance_Å": 3.13, "stretching_constant_eV_per_Å2": 1.7}], "principal_stiffnesses_against_moving_that_atom_alone_eV_per_Å2": {"Mg": [6.3, 6.3, 6.3]}}, "HSE06": {"mean_conductivity_at_300_K_without_free_carriers_W_per_m_K": {"pure": 70.2, "1e17 per cm³": 70.0, "1e18 per cm³": 68.8, "1e19 per cm³": 59.5, "1e20 per cm³": 33.5, "1e21 per cm³": 15.8}, "defects_per_cm3_that_lower_it_by": {"a tenth": 5.9e+18, "half": 8.7e+19}, "with_1e20_defects_per_cm3": {"fall_at_300_K_percent": 52, "added_thermal_resistivity_at_300_K_m_K_per_kW": 16, "conductivity_at_300_K_with_part_of_the_scattering_W_per_m_K": {"the change of the bonds alone, as if the guest had no mass": 34.8}, "other_conductivities_W_per_m_K": {"at 200 K": {"pure": 124, "with_defects": 47.9}, "at 400 K": {"pure": 46.4, "with_defects": 25.9}, "at 600 K": {"pure": 26.5, "with_defects": 17.8}, "with boundaries that limit free paths to 20 nm, at 300 K": {"pure": 5.17, "with_defects": 3.61}, "with boundaries that limit free paths to 100 nm, at 300 K": {"pure": 14.8, "with_defects": 8.06}, "with boundaries that limit free paths to 1000 nm, at 300 K": {"pure": 39.8, "with_defects": 18.4}}, "below_which_half_of_the_heat_is_carried_by_relaxation_times_at_300_K": {"frequency_THz": {"pure": 1.6}, "free_path_nm": {"pure": 690}}, "mean_scattering_rates_of_phonons_at_300_K_per_ns": {"0.5 THz": {"by_the_defects": 0.014, "by_their_bonds_alone": 0.012, "in_the_pure_crystal": 1.1}, "1 THz": {"by_the_defects": 0.49, "by_their_bonds_alone": 0.42, "in_the_pure_crystal": 4.9}, "1.5 THz": {"by_the_defects": 8.1, "by_their_bonds_alone": 7.2, "in_the_pure_crystal": 4.6}, "2 THz": {"by_the_defects": 53, "by_their_bonds_alone": 52, "in_the_pure_crystal": 17}}}, "lowest_resonance": {"frequency_THz": 3.0}, "the_guest's_neighbours": [{"to": "4 P", "distance_Å": 2.54, "stretching_constant_eV_per_Å2": 3.1}, {"to": "6 In", "distance_Å": 3.11, "stretching_constant_eV_per_Å2": 1.9}], "principal_stiffnesses_against_moving_that_atom_alone_eV_per_Å2": {"Mg": [6.4, 6.4, 6.4]}}, "PBEsol": {"mean_conductivity_at_300_K_without_free_carriers_W_per_m_K": {"pure": 52.4, "1e17 per cm³": 52.4, "1e18 per cm³": 51.5, "1e19 per cm³": 45.3, "1e20 per cm³": 27.1, "1e21 per cm³": 13.6}, "defects_per_cm3_that_lower_it_by": {"a tenth": 6.8e+18, "half": 1.1e+20}, "with_1e20_defects_per_cm3": {"fall_at_300_K_percent": 48, "added_thermal_resistivity_at_300_K_m_K_per_kW": 18, "conductivity_at_300_K_with_part_of_the_scattering_W_per_m_K": {"the change of the bonds alone, as if the guest had no mass": 28.2}, "other_conductivities_W_per_m_K": {"at 200 K": {"pure": 97.6, "with_defects": 40.1}, "at 400 K": {"pure": 34.2, "with_defects": 20.7}, "at 600 K": {"pure": 18.5, "with_defects": 13.5}, "with boundaries that limit free paths to 20 nm, at 300 K": {"pure": 4.65, "with_defects": 3.28}, "with boundaries that limit free paths to 100 nm, at 300 K": {"pure": 12.4, "with_defects": 7.05}, "with boundaries that limit free paths to 1000 nm, at 300 K": {"pure": 30.6, "with_defects": 15.2}}, "below_which_half_of_the_heat_is_carried_by_relaxation_times_at_300_K": {"frequency_THz": {"pure": 1.4}, "free_path_nm": {"pure": 630}}, "mean_scattering_rates_of_phonons_at_300_K_per_ns": {"0.5 THz": {"by_the_defects": 0.022, "by_their_bonds_alone": 0.019, "in_the_pure_crystal": 1.5}, "1 THz": {"by_the_defects": 0.84, "by_their_bonds_alone": 0.71, "in_the_pure_crystal": 4.5}, "1.5 THz": {"by_the_defects": 22, "by_their_bonds_alone": 20, "in_the_pure_crystal": 9.6}, "2 THz": {"by_the_defects": 72, "by_their_bonds_alone": 72, "in_the_pure_crystal": 27}}}, "lowest_resonance": {"frequency_THz": 2.2}, "the_guest's_neighbours": [{"to": "4 P", "distance_Å": 2.55, "stretching_constant_eV_per_Å2": 3.0}, {"to": "6 In", "distance_Å": 3.11, "stretching_constant_eV_per_Å2": 1.7}], "principal_stiffnesses_against_moving_that_atom_alone_eV_per_Å2": {"Mg": [6.1, 6.1, 6.1]}}}, "agreement": "At 300 K, 1e20 of these defects per cm³ lower the mean conductivity by 52% in r²SCAN, 52% in HSE06 and 48% in PBEsol. So the methods agree closely on the added resistivity, whose largest value is 1.14 times the smallest. The lowest resonance is at 2.9 THz in r²SCAN, 3.0 THz in HSE06 and 2.2 THz in PBEsol.", "structure": {"host": {"cell_in_Å": {"r²SCAN": {"a": 5.947}, "HSE06": {"a": 5.922}, "PBEsol": {"a": 5.932}}, "sites_in_r²SCAN": [["In", "4a", 0.0, 0.0, 0.0], ["P", "4c", 0.25, 0.25, 0.25]], "starting_structure": "a measured one from the Crystallography Open Database"}, "the_guest's_place_in_r²SCAN_as_fractions_of_the_cell": [0.0, 0.0, 0.5], "nearby_atoms_in_r²SCAN_in_Å_from_the_guest_with_x_along_a_and_y_in_the_plane_of_a_and_b": [["Mg", 0.0, 0.0, 0.0], ["P", -1.47, 1.47, 1.47], ["P", 1.47, -1.47, 1.47], ["P", -1.47, -1.47, -1.47], ["P", 1.47, 1.47, -1.47], ["In", 0.0, 0.0, 3.13], ["In", -3.13, 0.0, 0.0], ["In", 0.0, 3.13, 0.0], ["In", 0.0, -3.13, 0.0], ["In", 3.13, 0.0, 0.0], ["In", 0.0, 0.0, -3.13]]}, "notes": {"on all the methods": ["These values are for this defect alone, spread at random, with no clusters or precipitates. The higher concentrations may be far more than the crystal can dissolve.", "A charged defect comes with free carriers or with other defects that balance its charge, and their own scattering is left out, as is any heat that carriers conduct. For a shallow dopant, the free carriers can scatter more than the dopant does.", "The charge's pull on the ions is included only within the supercell. In 16 tests in r²SCAN, carrying it on to 11 Å by Coulomb's law typically raised the added resistivity by about 10% (from −4 to +21%), so it's probably a little low here, unless other charges screen that pull. The rates at the lowest frequencies typically rose by half, and at most nearly threefold, while some others fell. In 56 more tests it moved the lowest resonance by over 10% in about a tenth, and at most by a factor of two.", "Spin–orbit coupling is left out.", "In r²SCAN, the added resistivity at 1e20 per cm³ changes by 1.6% without the finest mesh of wavevectors, by relaxation times.", "The pure crystal's own force constants and scattering rates were calculated once beforehand, in 161 core-hours, which the runs below leave out.", "VASP prints its BRMIX warning once in a charged cell's first, rough run, since that starts from neutral atoms' density. That one is harmless."]}, "run_times": ["r²SCAN relaxation in VASP, 2 runs (65 to 217 atoms): 393 to 1,081 s each on 32 vCPUs (AMD EPYC).", "r²SCAN relaxation in VASP (65 atoms): 54 s on 16 vCPUs (AMD EPYC).", "r²SCAN force constants in VASP (65 atoms): 560 s on 16 vCPUs (AMD EPYC).", "the change in the force constants, and the supercell's stability, 4 runs: 1 to 2 s each on 4 vCPUs (AMD EPYC, Intel Xeon).", "r²SCAN force constants in VASP, 3 runs (217 atoms): 1,093 to 2,035 s each on 32 vCPUs (AMD EPYC, Intel Xeon).", "the T-matrix, and the Boltzmann equation in phono3py, 3 runs: 319 to 401 s each on 16 vCPUs (AMD EPYC).", "the scattering's phase shifts, for any resonances, 3 runs: 71 to 78 s each on 16 vCPUs (Intel Xeon).", "HSE06 relaxation in VASP (65 atoms): 586 s on 16 vCPUs (Intel Xeon).", "HSE06 force constants in VASP (65 atoms): 1,618 s on 16 vCPUs (Intel Xeon).", "PBEsol relaxation in VASP (65 atoms): 228 s on 16 vCPUs (AMD EPYC).", "PBEsol force constants in VASP (65 atoms): 198 s on 16 vCPUs (AMD EPYC)."]}